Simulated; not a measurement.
{"formula": "ZrSnS4", "space_group": "C2/m", "property": "one free layer's structure and bands, and the energy to peel it off the crystal", "method": {"name": "r²SCAN+rVV10, with HSE06 for the gap that is marked so", "program": "dft", "known_error": "In our tests its exfoliation energies lay within the wide scatter of measurements for three crystals and 35% under the one measurement for a fourth, the gaps of 11 monolayers were on average a fifth narrower than tunnelling spectra give on a substrate (which itself narrows them), and the ionisation energies of three dichalcogenides were within 0.15 eV of the usual values on a substrate, so that with the narrow gaps their affinities came out 0.4 to 0.6 eV too large, while wide-gap BN's ionisation energy was 1.5 eV too small. Those tests were all without HSE06."}, "notes": ["The layer's other figures leave out spin–orbit coupling.", "The shortest contact between the crystal's layers is S–S.", "The layer was relaxed with about 14 Å of vacuum between its images, keeping its symmetry, and wasn't tested for distortions or unstable vibrations. Its cell is converged to about 0.3% by its stress, with any steps made between relaxations in fixed cells.", "The space group and the ground state are the bulk crystal's, as are the sizes of the errors in the later notes, though their warnings about the method hold for the layer too."], "caution": "Some of these results are doubtful; see the notes after them.", "structure": {"free_layer": {"layer_group_in_its_standard_setting": "p2/m11", "cell": {"a": 3.657, "b": 6.417, "gamma": 90.0}, "columns": ["element", "x", "y", "height_Å"], "atoms": [["Zr", 0.0, 0.0, 0.0], ["Sn", 0.5, 0.5, 0.0], ["S", 0.5, 0.1622, -1.457], ["S", 0.0, 0.6605, -1.455], ["S", 0.0, 0.3395, 1.455], ["S", 0.5, 0.8378, 1.457]], "relaxed_in": "r²SCAN+rVV10"}, "bulk_crystal": {"cell": {"a": 13.367, "b": 3.657, "c": 6.417, "beta": 117.48}, "sites": [["Zr", "2a", 0, 0, 0], ["Sn", "2d", 0, 0.5, 0.5], ["S", "4i", 0.123, 0, 0.4576], ["S", "4i", 0.3773, 0, 0.0445]], "relaxed_in": "r²SCAN+rVV10", "starting_structure": "a calculated one from the Alexandria database"}}, "values": {"exfoliation_energy_meV_per_Å2": 16.5, "exfoliation_energy_meV_per_atom": 65, "layer_band_gap_eV": 0.65, "layer_gap_is_direct": false, "layer_least_direct_gap_eV": 1.25, "layer_valence_top_at": "Γ", "layer_conduction_bottom_at": "S", "layer_band_gap_hse06_eV": 1.16, "layer_band_gap_with_spin_orbit_eV": 0.63, "layer_ionisation_energy_eV": 6.93, "layer_electron_affinity_eV": 6.28, "layer_magnetic_order": "none", "layer_thickness_between_outermost_nuclei_Å": 2.91, "layer_strain_when_freed_percent": 0.0, "layer_spacing_in_the_crystal_Å": 5.93, "shortest_contact_between_layers_Å": 3.67}, "ground_state": {"method": "r²SCAN+rVV10", "program": "dft", "energy_above_hull_meV_per_atom": 67, "magnetic_order": "none"}, "notes_on_the_results": {"notes": ["Where the edges lie is less sure than the gap, since other valleys may come close.", "In HSE06, by the DFT code, at the same positions and without spin–orbit coupling, the layer's gap is 1.16 eV, indirect by 0.62 eV. The crystal's gap in HSE06 is 0.85 eV.", "In the DFT code's r²SCAN+rVV10, the layer's gap is 0.63 eV with spin–orbit coupling and 0.65 eV without.", "The remaining notes are on the crystal's structure and ground state.", "In r²SCAN+rVV10, a gap as narrow as this crystal's is often half the real one, or less."]}, "run_times": {"this_property": ["r²SCAN+rVV10 single point, 9 runs (6 atoms): from 9 s (45 k-points, cell with vacuum) to 17 s (315 k-points) on 4 vCPUs (AMD EPYC), summing to 2.1 min.", "r²SCAN+rVV10 single point (6 atoms, 315 k-points): 6 s on 16 vCPUs (AMD EPYC).", "r²SCAN+rVV10 relaxation in a fixed cell, 3 runs (6 atoms, 45 k-points, cell with vacuum, 4 steps): 7 s each on 16 vCPUs (AMD EPYC), summing to 21 s.", "r²SCAN+rVV10 single point with band energies, 2 runs (6 atoms, 45 k-points, bands at 115 k-points, cell with vacuum): 8 to 10 s each on 16 vCPUs (AMD EPYC).", "r²SCAN+rVV10 single point with band energies, 2 runs (6 atoms, 45 k-points, bands at 24 k-points, cell with vacuum): 15 s each on 4 vCPUs (AMD EPYC).", "HSE06 single point with band energies (6 atoms, 70 k-points, bands at 7 k-points): 26 s on 32 vCPUs (AMD EPYC).", "HSE06 single point with band energies (6 atoms, 135 k-points, bands at 3 k-points): 13 s on 16 vCPUs (AMD EPYC).", "r²SCAN+rVV10+SOC single point with band energies (6 atoms, 30 k-points, bands at 13 k-points): 8 s on 16 vCPUs (AMD EPYC).", "Together these used 42 vCPU-minutes."]}}